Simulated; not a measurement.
{"formula": "Zn(NH3)CO3", "space_group": "Pna2_1", "property": "second-order optical susceptibility", "method": {"name": "r²SCAN perturbation theory to third order, for the electrons at low frequency with the ions held, on the structure from r²SCAN+rVV10", "program": "The DFT code, with our own scripts for the figures over directions", "known_error": "In our tests on 17 crystals with gaps over 1.5 eV in r²SCAN, a main entry was typically 15% from the one measured with infrared light and at worst 3 times it, in NaNO₂, and small entries were far rougher."}, "notes": ["The response has local fields but no excitons, and keeps r²SCAN's own gap, which is about 4.4 eV on its k-mesh, though a mesh can miss the band edges.", "d is half of χ⁽²⁾, in Voigt's notation with x, y and z along a, b and c. Symmetry, and Kleinman's at low frequency, gives the entries that aren't listed, and all change sign in the inverted crystal.", "A powder's d is Kurtz and Perry's root mean square over orientations, which ignores phase matching. The largest d is a size, without its sign.", "Miller's ratio is the powder's d over the cube of the mean linear susceptibility.", "The groups that contain hydrogen are held in one orientation here. In a real crystal such groups often turn or are disordered, which can average their share of the effect away.", "r²SCAN can make the gap of an oxide of Zn far too narrow and the electrons' response too large, as in our tests it made ZnO's d₃₃ three times what Zu et al. (arXiv:2304.14532) measured.", "The remaining notes are on the crystal's structure and ground state.", "The gap in r²SCAN+rVV10 is typically 20 to 30% too narrow, by our tests."], "values": {"powder_d_pm_per_V": 0.55, "largest_d_with_pump_and_harmonic_polarised_alike_pm_per_V": 0.86, "light_polarised_for_that_d": "at θ = 51° from z and φ = 90° from x", "d_pm_per_V": {"d32": 0.68, "d31": -0.55, "d33": 0.34}, "refractive_indices_for_light_polarised": {"along a": 1.6, "along b": 1.582, "along c": 1.513}, "miller_ratio_pm_per_V": 0.18}, "structure": {"cell": {"a": 9.197, "b": 7.544, "c": 5.256}, "sites": [["Zn", "4a", 0.1426, 0.1825, 0], ["C", "4a", 0.122, 0.8616, 0.2578], ["O", "4a", 0.0148, 0.1065, 0.7241], ["O", "4a", 0.1606, 0.7188, 0.3731], ["O", "4a", 0.218, 0.9687, 0.1745], ["N", "4a", 0.0607, 0.3455, 0.2605], ["H", "4a", 0.0446, 0.6304, 0.7112], ["H", "4a", 0.0612, 0.2818, 0.4321], ["H", "4a", 0.11, 0.4654, 0.2861]], "relaxed_in": "r²SCAN+rVV10", "starting_structure": "a calculated one from the Materials Project"}, "ground_state": {"method": "r²SCAN+rVV10", "program": "dft", "energy_above_hull_meV_per_atom": 3, "magnetic_order": "none"}, "run_times": {"this_property": ["r²SCAN DFPT Raman tensors and χ⁽²⁾ with their ground state (36 atoms, 12 k-points, 45-point k-mesh for the density and further k-points of its own for the field's response): 2.4 min on 16 vCPUs (Intel Xeon)."]}}